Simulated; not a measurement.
{"formula": "Zn2(PO4)(OH)", "space_group": "P-1", "property": "lattice thermal conductivity", "of": {"temperature_K": 600}, "method": {"name": "the phonons' Boltzmann equation with three-phonon, four-phonon and isotope scattering, and wave-like tunnelling between branches, on forces from r²SCAN", "program": "The DFT code, phono3py 4.13 and FourPhonon 1.3, with our own scripts for the force constants", "known_error": "In our tests near 300 K, some in PBEsol, crystals that were too anharmonic for this method or had imaginary modes came out at 0.3 to 4 times the measured value."}, "notes": ["An element's sites are numbered in the order in which the structure lists them.", "Wavevectors q are in the reciprocal axes of the conventional cell.", "The remaining notes are on the crystal's structure and ground state.", "The gap in r²SCAN is typically 20 to 30% too narrow, by our tests."], "caution": "Some of these results are doubtful; see the notes after them.", "structure": {"cell": {"a": 5.539, "b": 5.688, "c": 6.482, "alpha": 77.25, "beta": 77.39, "gamma": 87.05}, "sites": [["Zn", "2i", 0.0276, 0.2371, 0.3101], ["Zn", "2i", 0.3863, 0.7486, 0.0075], ["H", "2i", 0.433, 0.4037, 0.3235], ["P", "2i", 0.1634, 0.2512, 0.7753], ["O", "2i", 0.031, 0.7479, 0.0128], ["O", "2i", 0.0577, 0.1134, 0.6341], ["O", "2i", 0.2246, 0.5098, 0.6499], ["O", "2i", 0.36, 0.3876, 0.2039], ["O", "2i", 0.3997, 0.1208, 0.834]], "relaxed_in": "r²SCAN", "starting_structure": "a measured one from the Crystallography Open Database"}, "values": {"conductivity_W_per_m_K": null}, "ground_state": {"method": "r²SCAN", "program": "dft", "energy_above_hull_meV_per_atom": 0, "magnetic_order": "none"}, "notes_on_the_results": {"notes": ["The conductivity isn't settled, since at 600 K the calculated widths of its phonons are on average 8.5% of their frequencies, and we trust this perturbation theory only up to 8%. Without four-phonon scattering, whose calculated rates are unsure once they are so high, the mean width would be 4.6%. The fitted force constants give no imaginary phonon.", "The solution itself came to 1.93 W/(m K), as a mean over directions. That and the figures below may be far off, and count as no values. In our tests, crystals that were too anharmonic mostly came out at 0.4 to 0.9 times their measured conductivities, but CuI at 4 times. The force constants were fitted to the forces in 142 randomly displaced supercells, with Born charges found by perturbation theory with r²SCAN.", "By direction, the solution came to 2.03 W/(m K) along a, 2.13 along b and 1.83 along c, and its principal values are 1.33, 2.12 and 2.33. The lowest lies 35° from the normal to a and b.", "The heat capacity is 3.24 MJ/(m³ K). In displacements as large as classical thermal motion's, the cubic forces are 22% of the harmonic ones. The strongest bonds set that figure, which says little of a loosely held atom. Over all the modes, most of which carry little heat, the phonons' widths are on average 8.5% of their frequencies, and would be 4.6% without four-phonon scattering. Four-phonon collisions make 24% of the scattering of those that carry the heat.", "Half of the heat is carried by phonons below 49 cm⁻¹, and nine tenths below 193, in a spectrum that reaches 3636 and whose widest gap runs from 1135 to 3620. Half is carried by free paths of over 14 nm, in modes that hold 0.38% of the heat capacity. Half is carried by phonons that are faster than 2.7 km/s, and half by those that live longer than 3.8 ps. These medians follow whichever modes still carry the heat, so more scattering can raise them.", "By frequency, in steps of 50 cm⁻¹ from zero, the shares of the heat are 52, 27, 8, 4, 2, 1, 1, 0, 0 and 1%, with 5% above 500. By branch, counted from the lowest at each wavevector, the first 6 carry 33, 28, 16, 2, 2 and 1%, and the other 48 together 18%.", "These are the 8 modes with the largest shares of the heat on this mesh of 441 wavevectors, each with its number of equivalent wavevectors, its frequency, speed and lifetime, and their joint share: branch 1 at q = (0, 1/7, 0), ×2, 23 cm⁻¹, 2.9 km/s, 41 ps, 5.2%; branch 2 at q = (1/9, 0, 0), ×2, 21 cm⁻¹, 3.1 km/s, 46 ps, 5.0%; branch 2 at q = (0, 1/7, 0), ×2, 29 cm⁻¹, 3.4 km/s, 20 ps, 3.5%; branch 1 at q = (1/9, 0, 0), ×2, 17 cm⁻¹, 2.8 km/s, 38 ps, 3.5%; branch 2 at q = (0, 0, 1/7), ×2, 25 cm⁻¹, 3.2 km/s, 24 ps, 3.2%; branch 3 at q = (1/9, 0, 0), ×2, 36 cm⁻¹, 5.5 km/s, 9.1 ps, 3.1%; branch 1 at q = (0, 0, 1/7), ×2, 18 cm⁻¹, 2.3 km/s, 32 ps, 2.2%; branch 2 at q = (1/9, 0, 1/7), ×2, 33 cm⁻¹, 3.5 km/s, 12 ps, 1.9%. The modes nearest Γ also stand for the longer waves that the mesh misses, so their shares, and those of the lowest frequencies, depend on the mesh. The four-phonon rates are sampled at random, so the lifetime and share of a mode that is scattered mostly that way can be far off.", "It would be 26% higher without four-phonon scattering, the same with one isotope of each element, and the same by relaxation times. Tunnelling between modes gives 31% of it, or 0.60 W/(m K), which is left out of the shares of the heat above. Our own correction for the longest sound waves, which phono3py's mesh samples poorly, gives 13% of the conductivity. In grains of 100 nm, whose walls scatter every phonon, it is 1.62 W/(m K), or 84% as much. That includes 0.60 W/(m K) of tunnelling, which was calculated again with the walls' scattering added to the modes' widths. Of the heat in those grains, tunnelling aside, half is carried below 58 cm⁻¹ and nine tenths below 268, and the lowest three branches carry 71%. With tunnelling, the conductivity within such a grain is 1.66 W/(m K) along a, 1.82 along b and 1.60 along c. Tunnelling isn't calculated again for the mean values without four-phonon scattering and with one isotope of each element, but is held at 0.60 W/(m K).", "By the fitted force constants, the lowest optical mode at Γ is 94 cm⁻¹, with 67% of its kinetic energy on Zn (48% on Zn2 and 19% on Zn1) and 29% on O (13% on O2); and the lowest mode of the waves that double the cell, at q = (0, 0, 1/2), is 41 cm⁻¹, with 62% of its kinetic energy on Zn (42% on Zn2 and 20% on Zn1) and 28% on O. A mode can be low because its atoms are heavy, so these shares needn't show which atom is held most loosely.", "At 600 K its phonons are strongly damped. Heat then also shifts their frequencies, which is left out, and can change the value by a third or more. Hydrogen's zero-point motion is large, and its effect on the force constants is left out. In our test, r²SCAN gave LiH 1.5 times its measured conductivity, and NaH 3 times a pressed pellet's.", "A separate calculation of its harmonic spectrum, by frozen waves, found no imaginary mode at its own wavevectors."]}, "run_times": {"this_property": ["Drawing of randomly displaced supercells: 2 s on 4 vCPUs (AMD EPYC).", "r²SCAN single point, 88 runs: from 7 s (90 atoms, 4 k-points) to 16 s (90 atoms, 6 k-points) on 16 vCPUs, summing to 14 min.", "r²SCAN single point, 58 runs: from 9 s (54 atoms, 4 k-points) to 21 s (72 atoms, 4 k-points) on 4 vCPUs (AMD EPYC), summing to 15 min.", "r²SCAN DFPT permittivity and Born charges with their ground state (18 atoms, 48 k-points, further k-points of its own for the field's response): 19 s on 16 vCPUs (AMD EPYC).", "phono3py and FourPhonon, phonon Boltzmann transport with three-phonon scattering and randomly sampled four-phonon processes, after a fit of force constants to given forces (18 atoms, 441 three-phonon q-points): 15 min on 16 vCPUs (AMD EPYC).", "Together these used 8.8 vCPU-hours."]}}